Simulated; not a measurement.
{"formula": "Au6In3Al", "space_group": "P2_1/m", "property": "orbital make-up of the electronic states", "method": {"name": "r²SCAN, with Löwdin's projections of the states", "program": "our DFT code", "known_error": "In our tests on 61 crystals, our DFT code and VASP agreed within 0.05 eV on a centre and 1 point on a share nine times in ten, but another choice of orbitals often changes a share by 10 to 60% of itself, and typically moves a centre by 0.1 eV, or by 0.3 for an early metal's d and 0.7 for a metal's p."}, "notes": ["Our DFT code projects the states on free atoms' orbitals, made orthogonal by Löwdin's method, and our own script averages over energy, so counts and shares are approximate.", "A shell's centre is the mean energy of the middle 80% of its filled states, over all its element's atoms, and its marks are the means around their 10% and 90% points. Its count includes its share of the bonds, so a formally empty shell has one too.", "Energies are from the Fermi level, and states are counted down to −12 eV, or −17 for In 5s, In 5p and Al 3p. A shell may have gaps between its marks, so its centre is a mean and needn't be a level. Weight in a distant band can pull a mark far out, and the centre too.", "Densities of states are of both spins, and are converged to about 5%, except beside narrow peaks and in dips. Those at the Fermi level are averaged over about 0.1 eV, so beside a steep edge they take in its tail.", "The rest of the states lies in shells that aren't named, such as most elements' outer s, or in no orbital, as between the atoms. Most metals' empty p shells aren't projected on, so their neighbours' counts and shares take in part of that weight.", "These states are calculated without spin–orbit coupling, which would split Au 5d and In 5p."], "structure": {"cell": {"a": 10.742, "b": 3.724, "c": 11.148, "beta": 116.34}, "sites": [["Au", "2e", 0.0775, 0.25, 0.2059], ["Au", "2e", 0.1463, 0.25, 0.8509], ["Au", "2e", 0.2607, 0.25, 0.5441], ["Au", "2e", 0.3929, 0.25, 0.0873], ["Au", "2e", 0.701, 0.25, 0.6447], ["Au", "2e", 0.8839, 0.25, 0.3633], ["In", "2e", 0.3929, 0.25, 0.8279], ["In", "2e", 0.4995, 0.25, 0.366], ["In", "2e", 0.8309, 0.25, 0.9401], ["Al", "2e", 0.9319, 0.25, 0.6118]], "relaxed_in": "r²SCAN", "starting_structure": "a calculated one from the Alexandria database"}, "values": {"filled_shells": {"Au 5d": {"electrons_per_atom": 9.6, "centre_eV": -4.91, "lower_mark_eV": -6.4, "upper_mark_eV": -3.4}, "In 5s": {"electrons_per_atom": 1.4, "centre_eV": -5.4, "lower_mark_eV": -8.5, "upper_mark_eV": -1.0}, "In 5p": {"electrons_per_atom": 2.0, "centre_eV": -3.77, "lower_mark_eV": -7.6, "upper_mark_eV": -0.6}, "Al 3p": {"electrons_per_atom": 2.4, "centre_eV": -4.64, "lower_mark_eV": -7.9, "upper_mark_eV": -0.7}}, "states_at_the_fermi_level_per_eV_per_atom": 0.33, "mean_states_per_eV_per_atom_in_ranges_from_the_fermi_level": {"−1.5 to 0 eV": 0.32, "−0.3 to 0 eV": 0.32, "0 to 0.3 eV": 0.35, "0 to 1.5 eV": 0.31}, "shares_at_the_fermi_level_percent": {"In 5p": 33, "Au 5d": 16, "In 5s": 12, "Al 3p": 11, "the rest": 28}, "states_at_the_fermi_level_per_eV_per_atom_of_its_element": {"Au 5d": 0.084, "In 5s": 0.13, "In 5p": 0.36, "Al 3p": 0.37}}, "ground_state": {"method": "r²SCAN", "program": "our DFT code", "energy_above_hull_meV_per_atom": 52, "magnetic_order": "none"}, "notes_on_the_results": {"notes": ["Within 1.5 eV of the Fermi level the density of states, per eV and atom and averaged over about 0.1 eV, is highest (0.35) at +0.20 eV. Within 1.5 eV of the Fermi level it is lowest (0.28) at +1.00 eV."]}, "run_times": {"this_property": ["Our DFT code, r²SCAN single point with density of states (20 atoms, 160 k-points, 882-point k-mesh for the density of states): 3.1 min on 16 vCPUs (Intel Xeon)."]}}